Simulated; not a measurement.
{"formula": "BaAsF", "space_group": "C2/m", "property": "plasma frequency and Fermi velocity", "method": {"name": "r²SCAN+rVV10", "program": "The DFT code and BoltzTraP2 26.3.1", "known_error": "In our tests on 28 metals, its plasma frequencies missed the measured ones by 13% in the median and were mostly too high, most of all in the magnets Fe and FeSn, at 1.7 and 2.6 times the measured."}, "notes": ["BoltzTraP2 interpolated the bands from 1020 irreducible k-points. The sums over the Fermi surface are at 300 K, without spin–orbit coupling. The plasma frequency is Drude's, unscreened. All electrons are taken to have one mean free path λ, which isn't calculated. Correlations that make electrons heavier are left out."], "caution": "The crystal's structure or ground state is in some doubt; see the notes after the results.", "values": {"plasma_frequency_eV": 2.49, "rms_fermi_velocity_1e5_m_per_s": 7.34, "resistivity_times_mean_free_path_1e-16_ohm_m2": 63.2, "lowest_plasma_frequency_eV": 0.37, "highest_plasma_frequency_eV": 3.45, "resistivity_times_mean_free_path_along_best_axis_1e-16_ohm_m2": 36.1, "resistivity_times_mean_free_path_along_worst_axis_1e-16_ohm_m2": null}, "structure": {"cell": {"a": 7.677, "b": 4.525, "c": 8.737, "beta": 106.43}, "sites": [["Ba", "4i", 0.0987, 0, 0.2883], ["As", "4i", 0.3507, 0, 0.0273], ["F", "4i", 0.2, 0, 0.5995]], "relaxed_in": "r²SCAN+rVV10", "starting_structure": "a calculated one from the Alexandria database"}, "ground_state": {"method": "r²SCAN+rVV10", "program": "dft", "energy_above_hull_meV_per_atom": 118, "magnetic_order": "none"}, "notes_on_the_results": {"notes": ["The plasma frequency is 3.45 eV along a, 2.55 along b and 0.37 normal to the ab plane, with a root mean square of 2.49. On their own k-mesh, these sums have 0.11 states per eV and atom at the Fermi level.", "The resistivity times λ is 36.1 × 10⁻¹⁶ Ω m² along a, 52.5 along b and 1300 normal to the ab plane, with a harmonic mean of 63.2. A product of over 999 isn't given as a value, since it is only rough, and the k-mesh's noise can make it far too low.", "The remaining notes are on the crystal's structure and ground state.", "The crystal lies 118 meV per atom above another structure of this formula, one from Alexandria in space group Cmcm."]}, "run_times": {"this_property": ["r²SCAN+rVV10 single point with band energies, 5 runs (6 atoms, 324 k-points): from 5 s (bands at 320 k-points) to 12 s (bands at 1,020 k-points) on 16 vCPUs (AMD EPYC), summing to 42 s.", "BoltzTraP2, band interpolation and Boltzmann transport, 3 runs (6 atoms, 2 bands): from 4 s (138 irreducible k-points) to 5 s (1,020 irreducible k-points) on 4 vCPUs (AMD EPYC), summing to 13 s.", "Together these used 12 vCPU-minutes."]}}